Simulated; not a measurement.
{"material": "amorphous Si₂Ta₂O₉ on Si₃Ge", "family": "amorphous insulators on silicon, germanium and other cubic channels", "design": {"channel": "Si3Ge", "host": "Ta", "guest": "Si", "share": 0.5, "nitrogen": 0}, "what": "one periodic stack of amorphous Si₂Ta₂O₉ and Si₃Ge(001), with two interfaces", "formula": "Ta18Ge24O97Si82", "method": "A stack is periodic, with two abrupt interfaces on Si₃Ge(001), and has no native oxide, interlayer, hydrogen or fixed charge. The insulator has just enough extra anions to take the electrons of the faces' cut bonds. The channel is an unstrained, ordered cell of eight atoms, and not a random alloy. The insulator was melted and quenched between the faces by the learned potential PET-MAD, with every mass set to 25 u, under restraints that keep the channel whole, its back bonds free of anions, the anions apart and the film unpolarised. Then r²SCAN relaxed it for up to about eight steps at one k-point, with the channel's inner planes held, and lined up the two sides by the potentials at their atoms. The insulator's edges are medians over 6 cells of the glass alone, which PET-MAD quenched and r²SCAN relaxed. They are from PBE0 with 1/ε∞ of exact exchange, in one snapshot of PET-MAD's zero-point and 300 K vibrations. The channel's edges are HSE06's at r²SCAN's lattice, with the valence edge raised as spin–orbit coupling raises r²SCAN's. The code is our DFT code, but for the channel's lattice and spin–orbit shift and the glass's ε∞, which are VASP's.", "check_against_measurements": {"summary": "This method failed its check, against internal photoemission from one group on 12 channels and photoemission from seven groups on silicon. Between channels, a change in the insulator's conduction edge over the channel's valence edge was 0.68 eV off (root mean square), where 0.5 was allowed and predicting no change gives 0.70. A change of insulator was 0.69 eV off for electrons, against 0.64, and 0.87 for holes, against 0.92. Without silica, both were about twice as far off as predicting no change. Against internal photoemission, the conduction edges of insulators other than silica lay 0.5 eV too low on silicon, on average, and 0.5 eV too high on germanium. Barriers for holes were 0.7 eV too high on average, and Al₂O₃'s and HfO₂'s on silicon 0.9 to 2.3 eV too high. Nine of the alloy channels weren't compared, SiGe among them. The channel's gap, which the barrier for electrons subtracts, is unchecked, as are the density, the permittivity and the bonds.", "properties": {}}, "caveats": ["The potential feels no long-range field, and it sets where the ions near the interface end up, and so the interface's dipole. Melting eight pairs again in r²SCAN moved their mean barriers by up to 0.7 eV, and the standard errors leave that out.", "A stack has a gap if r²SCAN gives it over 0.3 eV at its one k-point. The others are averaged in, and the mean is unsound if they are the majority.", "By our own rule, a cell is partly crystallised if its cations' strongest Bragg peak is over half a perfect crystal's. Glassy ones have 0.15 to 0.4 of it, and some lie between.", "The hybrid's gaps of these glasses can miss those of real films by about 2 eV either way. Silica's is 9.9 eV against a measured 8.9 (Afanas'ev and Stesmans, 2000)."], "against_photoemission": "This very pair wasn't compared. In the check's Si₀.₆Hf₀.₄O₂ on Si, the insulator's conduction edge over the channel's valence edge is 0.28 eV above one group's measured value, and the barrier for holes is 1.22 eV above one group's measured value. In the check's SiO₂ on Si, the insulator's conduction edge over the channel's valence edge is 0.11 eV below the median of 3 series of measurements (whose values span 0.2 eV), and the barrier for holes is 1.13 eV above the median of 5 series of measurements (whose values span 0.5 eV). In the check's Ta₂O₅ on Si, the barrier for holes is 0.53 eV above one group's measured value. This design may miss by another amount.", "this_stack": {"electron_barrier_ev": 1.171, "hole_barrier_ev": 4.67, "r2scan_gap_at_one_k_point_ev": 0.862}, "mean_of_all_stacks": {"electron_barrier_ev": 1.018, "hole_barrier_ev": 4.824, "percent_with_a_gap": 60.0}, "partly_crystallised": false, "strongest_bragg_peak_of_the_cations": 0.299, "mean_atom_of_the_channel_faces": {"bonds_to_insulator_anions": 2.062, "bonds_to_insulator_cations": 0.0, "bonds_along_the_face": 0.0, "share_with_under_four_bonds": 0.0}, "largest_force_left_ev_angstrom": 0.085, "quench_ps": 13.8, "structure_from_learned_potential": {"lattice_angstrom": [[10.99, 0.0, 0.0], [0.0, 10.99, 0.0], [0.0, 0.0, 32.409]], "sites_fractional": [["Si", 0.983, 0.971, 0.4233], ["Si", 0.2547, 0.2854, 0.4271], ["Si", 0.9716, 0.4968, 0.4222], ["Si", 0.2754, 0.7652, 0.4305], ["Si", 0.4602, 0.994, 0.4258], ["Si", 0.7763, 0.2777, 0.4207], ["Si", 0.4651, 0.4819, 0.428], ["Si", 0.7736, 0.7788, 0.4186], ["Ge", 0.1215, 0.3894, 0.3827], ["Si", 0.3609, 0.136, 0.3837], ["Ge", 0.1298, 0.8632, 0.3838], ["Si", 0.378, 0.6317, 0.3837], ["Ge", 0.6163, 0.3772, 0.3847], ["Si", 0.8826, 0.1264, 0.3832], ["Ge", 0.6161, 0.8874, 0.3848], ["Si", 0.8711, 0.6314, 0.378], ["Si", 0.0034, 0.2523, 0.3401], ["Ge", 0.2461, 0.0012, 0.34], ["Si", 0.0027, 0.7496, 0.3382], ["Ge", 0.2541, 0.5078, 0.3395], ["Si", 0.4969, 0.2482, 0.3406], ["Ge", 0.7508, 0.0053, 0.3401], ["Si", 0.5028, 0.7516, 0.3403], ["Ge", 0.7442, 0.4996, 0.3387], ["Si", 0.1236, 0.1264, 0.2967], ["Si", 0.3764, 0.3736, 0.2967], ["Si", 0.1236, 0.6264, 0.2967], ["Si", 0.3764, 0.8736, 0.2967], ["Si", 0.6236, 0.1264, 0.2967], ["Si", 0.8764, 0.3736, 0.2967], ["Si", 0.6236, 0.6264, 0.2967], ["Si", 0.8764, 0.8736, 0.2967], ["Si", 0.9986, 0.0014, 0.2553], ["Si", 0.2514, 0.2486, 0.2553], ["Si", 0.9986, 0.5014, 0.2553], ["Si", 0.2514, 0.7486, 0.2553], ["Si", 0.4986, 0.0014, 0.2553], ["Si", 0.7514, 0.2486, 0.2553], ["Si", 0.4986, 0.5014, 0.2553], ["Si", 0.7514, 0.7486, 0.2553], ["Ge", 0.1236, 0.3736, 0.2129], ["Si", 0.3764, 0.1264, 0.2129], ["Ge", 0.1236, 0.8736, 0.2129], ["Si", 0.3764, 0.6264, 0.2129], ["Ge", 0.6236, 0.3736, 0.2129], ["Si", 0.8764, 0.1264, 0.2129], ["Ge", 0.6236, 0.8736, 0.2129], ["Si", 0.8764, 0.6264, 0.2129], ["Si", 0.9986, 0.2486, 0.1696], ["Ge", 0.2514, 0.0014, 0.1696], ["Si", 0.9986, 0.7486, 0.1696], ["Ge", 0.2514, 0.5014, 0.1696], ["Si", 0.4986, 0.2486, 0.1696], ["Ge", 0.7514, 0.0014, 0.1696], ["Si", 0.4986, 0.7486, 0.1696], ["Ge", 0.7514, 0.5014, 0.1696], ["Si", 0.1236, 0.1264, 0.1272], ["Si", 0.3764, 0.3736, 0.1272], ["Si", 0.1236, 0.6264, 0.1272], ["Si", 0.3764, 0.8736, 0.1272], ["Si", 0.6236, 0.1264, 0.1272], ["Si", 0.8764, 0.3736, 0.1272], ["Si", 0.6236, 0.6264, 0.1272], ["Si", 0.8764, 0.8736, 0.1272], ["Si", 0.0009, 0.0009, 0.0849], ["Si", 0.2465, 0.25, 0.085], ["Si", 0.0022, 0.4959, 0.0845], ["Si", 0.2539, 0.7486, 0.0847], ["Si", 0.5017, 0.999, 0.0853], ["Si", 0.7552, 0.2421, 0.0849], ["Si", 0.4989, 0.5018, 0.0874], ["Si", 0.7548, 0.7478, 0.0885], ["Ge", 0.1073, 0.3555, 0.0376], ["Si", 0.3749, 0.1261, 0.0453], ["Ge", 0.1264, 0.8696, 0.0418], ["Si", 0.3932, 0.6358, 0.0437], ["Ge", 0.6223, 0.3733, 0.0469], ["Si", 0.8963, 0.1371, 0.0418], ["Ge", 0.6368, 0.873, 0.0459], ["Si", 0.8853, 0.6337, 0.047], ["Si", 0.0724, 0.2463, 0.9708], ["Ge", 0.2418, 0.0142, 0.9994], ["Si", 0.9901, 0.7585, 0.9993], ["Ge", 0.2703, 0.4899, 0.0077], ["Si", 0.4869, 0.2608, 0.0055], ["Ge", 0.792, 0.9753, 0.0041], ["Si", 0.5428, 0.7332, 0.0012], ["Ge", 0.7423, 0.5199, 0.0095], ["O", 0.7007, 0.8704, 0.6794], ["O", 0.1045, 0.1093, 0.5638], ["O", 0.4446, 0.9523, 0.676], ["O", 0.4884, 0.0678, 0.4691], ["Ta", 0.1347, 0.6136, 0.7565], ["O", 0.9402, 0.1934, 0.5102], ["Si", 0.1659, 0.1667, 0.6051], ["O", 0.6263, 0.1234, 0.6598], ["O", 0.017, 0.6121, 0.882], ["O", 0.7085, 0.9955, 0.9579], ["Si", 0.1658, 0.9005, 0.7555], ["O", 0.6335, 0.3507, 0.8494], ["O", 0.2665, 0.0815, 0.6279], ["O", 0.5205, 0.5383, 0.4718], ["O", 0.9401, 0.2429, 0.9505], ["O", 0.0622, 0.6854, 0.9632], ["O", 0.6964, 0.622, 0.5542], ["O", 0.3152, 0.0121, 0.8713], ["O", 0.0968, 0.0299, 0.7498], ["Si", 0.8095, 0.7107, 0.5671], ["O", 0.5623, 0.6047, 0.6188], ["O", 0.3904, 0.7499, 0.8485], ["O", 0.1722, 0.2453, 0.4679], ["O", 0.9244, 0.659, 0.541], ["O", 0.1235, 0.1135, 0.9814], ["Ta", 0.6414, 0.5466, 0.7474], ["O", 0.4881, 0.8041, 0.9619], ["O", 0.721, 0.189, 0.912], ["Si", 0.6296, 0.1006, 0.937], ["O", 0.8233, 0.9867, 0.75], ["Ta", 0.4201, 0.1112, 0.6549], ["O", 0.3961, 0.4901, 0.6566], ["Si", 0.3966, 0.8489, 0.7065], ["O", 0.6296, 0.385, 0.7709], ["O", 0.2497, 0.6012, 0.7125], ["Ta", 0.5463, 0.4638, 0.8823], ["O", 0.8742, 0.0793, 0.6764], ["O", 0.609, 0.375, 0.6319], ["O", 0.4386, 0.4251, 0.5785], ["O", 0.2717, 0.7573, 0.9177], ["O", 0.0264, 0.522, 0.7957], ["Ta", 0.6724, 0.2239, 0.609], ["O", 0.8721, 0.8782, 0.4352], ["O", 0.8425, 0.3916, 0.8059], ["O", 0.0628, 0.2036, 0.6391], ["O", 0.8356, 0.4454, 0.9729], ["O", 0.428, 0.7219, 0.6824], ["Ta", 0.1056, 0.1252, 0.5041], ["O", 0.6777, 0.0678, 0.5791], ["Si", 0.5012, 0.4716, 0.6216], ["Si", 0.9209, 0.5454, 0.509], ["Si", 0.5322, 0.9658, 0.7737], ["O", 0.9589, 0.4184, 0.5303], ["O", 0.2668, 0.6164, 0.7926], ["Si", 0.3112, 0.3374, 0.9354], ["O", 0.7787, 0.499, 0.4967], ["O", 0.8864, 0.3757, 0.4341], ["Ta", 0.9058, 0.5475, 0.8439], ["O", 0.4699, 0.8518, 0.7499], ["Si", 0.7077, 0.3239, 0.8078], ["O", 0.9208, 0.2991, 0.7008], ["O", 0.8916, 0.8586, 0.9837], ["Ta", 0.6569, 0.7212, 0.6467], ["O", 0.5969, 0.0519, 0.7392], ["Ta", 0.8051, 0.3387, 0.9275], ["Si", 0.408, 0.0869, 0.5109], ["O", 0.3444, 0.195, 0.9272], ["O", 0.2573, 0.5154, 0.9516], ["O", 0.6461, 0.4173, 0.9276], ["Si", 0.3851, 0.582, 0.6954], ["O", 0.496, 0.6137, 0.9111], ["Ta", 0.7248, 0.022, 0.6996], ["O", 0.6139, 0.8039, 0.8792], ["Si", 0.3, 0.0244, 0.8216], ["Ta", 0.7168, 0.7578, 0.8335], ["Ta", 0.6126, 0.9165, 0.5607], ["O", 0.9938, 0.5672, 0.4663], ["Ta", 0.9448, 0.4011, 0.7483], ["O", 0.6376, 0.6277, 0.9872], ["O", 0.2473, 0.5646, 0.869], ["O", 0.3799, 0.3558, 0.983], ["O", 0.2481, 0.2808, 0.5873], ["O", 0.5766, 0.8438, 0.6096], ["O", 0.0488, 0.5051, 0.7197], ["O", 0.7764, 0.8482, 0.5532], ["O", 0.7267, 0.2487, 0.4676], ["O", 0.7271, 0.1766, 0.8068], ["O", 0.3126, 0.9753, 0.9517], ["O", 0.5165, 0.0372, 0.9115], ["Si", 0.9312, 0.2095, 0.6614], ["O", 0.4127, 0.229, 0.5271], ["O", 0.1625, 0.32, 0.9389], ["O", 0.8073, 0.5002, 0.7368], ["O", 0.7155, 0.2969, 0.5553], ["O", 0.2304, 0.6944, 0.4684], ["O", 0.4005, 0.3914, 0.9], ["O", 0.5619, 0.787, 0.5176], ["O", 0.8216, 0.9015, 0.845], ["O", 0.2349, 0.9069, 0.7999], ["O", 0.7302, 0.5924, 0.8609], ["O", 0.2095, 0.1384, 0.8119], ["O", 0.4748, 0.2035, 0.6037], ["O", 0.6462, 0.6713, 0.7858], ["Si", 0.3884, 0.2872, 0.5723], ["O", 0.2555, 0.8744, 0.7169], ["Ta", 0.8217, 0.3161, 0.5119], ["O", 0.8312, 0.2503, 0.6269], ["O", 0.3637, 0.3793, 0.4414], ["O", 0.4743, 0.5363, 0.7316], ["O", 0.081, 0.7762, 0.7559], ["O", 0.5671, 0.1874, 0.9723], ["Ta", 0.1671, 0.63, 0.9168], ["Si", 0.3446, 0.6151, 0.8351], ["Si", 0.3686, 0.0581, 0.9153], ["O", 0.6428, 0.9153, 0.8024], ["O", 0.8825, 0.409, 0.884], ["O", 0.7271, 0.7096, 0.4605], ["O", 0.8744, 0.6962, 0.8161], ["O", 0.2667, 0.0541, 0.5046], ["O", 0.8058, 0.7041, 0.6179], ["O", 0.9691, 0.0874, 0.8141], ["Si", 0.0827, 0.1362, 0.7856], ["O", 0.3709, 0.8809, 0.4369], ["O", 0.0474, 0.269, 0.7695], ["O", 0.6668, 0.633, 0.695], ["O", 0.4666, 0.9988, 0.5454], ["Ta", 0.4608, 0.7718, 0.9037], ["O", 0.042, 0.0095, 0.4682], ["Ta", 0.8112, 0.0258, 0.8055], ["Ta", 0.6299, 0.6406, 0.5005], ["O", 0.3809, 0.2093, 0.6941], ["O", 0.4647, 0.5305, 0.833], ["O", 0.4335, 0.0403, 0.8008]]}, "structure_after_r2scan": {"lattice_angstrom": [[10.99, 0.0, 0.0], [0.0, 10.99, 0.0], [0.0, 0.0, 32.409]], "sites_fractional": [["Si", 0.9779, 0.9717, 0.4208], ["Si", 0.2545, 0.2828, 0.4256], ["Si", 0.9696, 0.4973, 0.4211], ["Si", 0.2714, 0.7604, 0.4283], ["Si", 0.4569, 0.9881, 0.4249], ["Si", 0.7743, 0.2784, 0.4196], ["Si", 0.4632, 0.48, 0.4258], ["Si", 0.7719, 0.7787, 0.4162], ["Ge", 0.12, 0.3891, 0.3825], ["Si", 0.3608, 0.1331, 0.3836], ["Ge", 0.127, 0.8639, 0.3836], ["Si", 0.3766, 0.6308, 0.383], ["Ge", 0.6148, 0.3766, 0.3841], ["Si", 0.8799, 0.128, 0.3825], ["Ge", 0.613, 0.8863, 0.3841], ["Si", 0.8711, 0.6317, 0.3769], ["Si", 0.0023, 0.252, 0.3395], ["Ge", 0.2453, 0.0001, 0.3394], ["Si", 0.0028, 0.7504, 0.3374], ["Ge", 0.254, 0.5067, 0.3387], ["Si", 0.4956, 0.2467, 0.3401], ["Ge", 0.7501, 0.0042, 0.3395], ["Si", 0.5014, 0.7495, 0.3395], ["Ge", 0.744, 0.4991, 0.3382], ["Si", 0.1236, 0.1264, 0.2967], ["Si", 0.3764, 0.3736, 0.2967], ["Si", 0.1236, 0.6264, 0.2967], ["Si", 0.3764, 0.8736, 0.2967], ["Si", 0.6236, 0.1264, 0.2967], ["Si", 0.8764, 0.3736, 0.2967], ["Si", 0.6236, 0.6264, 0.2967], ["Si", 0.8764, 0.8736, 0.2967], ["Si", 0.9986, 0.0014, 0.2553], ["Si", 0.2514, 0.2486, 0.2553], ["Si", 0.9986, 0.5014, 0.2553], ["Si", 0.2514, 0.7486, 0.2553], ["Si", 0.4986, 0.0014, 0.2553], ["Si", 0.7514, 0.2486, 0.2553], ["Si", 0.4986, 0.5014, 0.2553], ["Si", 0.7514, 0.7486, 0.2553], ["Ge", 0.1236, 0.3736, 0.2129], ["Si", 0.3764, 0.1264, 0.2129], ["Ge", 0.1236, 0.8736, 0.2129], ["Si", 0.3764, 0.6264, 0.2129], ["Ge", 0.6236, 0.3736, 0.2129], ["Si", 0.8764, 0.1264, 0.2129], ["Ge", 0.6236, 0.8736, 0.2129], ["Si", 0.8764, 0.6264, 0.2129], ["Si", 0.9986, 0.2486, 0.1696], ["Ge", 0.2514, 0.0014, 0.1696], ["Si", 0.9986, 0.7486, 0.1696], ["Ge", 0.2514, 0.5014, 0.1696], ["Si", 0.4986, 0.2486, 0.1696], ["Ge", 0.7514, 0.0014, 0.1696], ["Si", 0.4986, 0.7486, 0.1696], ["Ge", 0.7514, 0.5014, 0.1696], ["Si", 0.1236, 0.1264, 0.1272], ["Si", 0.3764, 0.3736, 0.1272], ["Si", 0.1236, 0.6264, 0.1272], ["Si", 0.3764, 0.8736, 0.1272], ["Si", 0.6236, 0.1264, 0.1272], ["Si", 0.8764, 0.3736, 0.1272], ["Si", 0.6236, 0.6264, 0.1272], ["Si", 0.8764, 0.8736, 0.1272], ["Si", 0.0006, 0.0013, 0.0846], ["Si", 0.2464, 0.2491, 0.085], ["Si", 0.0012, 0.4959, 0.0841], ["Si", 0.2555, 0.7482, 0.0842], ["Si", 0.5031, 0.9964, 0.0862], ["Si", 0.7554, 0.2415, 0.0852], ["Si", 0.5014, 0.5002, 0.0872], ["Si", 0.754, 0.7477, 0.0881], ["Ge", 0.1044, 0.3508, 0.0376], ["Si", 0.3788, 0.125, 0.0467], ["Ge", 0.129, 0.871, 0.0406], ["Si", 0.3972, 0.6344, 0.0433], ["Ge", 0.624, 0.3725, 0.0453], ["Si", 0.8998, 0.1442, 0.0417], ["Ge", 0.6333, 0.8719, 0.0449], ["Si", 0.8865, 0.635, 0.0459], ["Si", 0.086, 0.2534, 0.9706], ["Ge", 0.2485, 0.0176, 0.9999], ["Si", 0.9864, 0.7661, 0.9983], ["Ge", 0.2656, 0.4916, 0.0104], ["Si", 0.4864, 0.2574, 0.0051], ["Ge", 0.7893, 0.9817, 0.007], ["Si", 0.5434, 0.7295, 0.9995], ["Ge", 0.7443, 0.5208, 0.0087], ["O", 0.6902, 0.8524, 0.6799], ["O", 0.1006, 0.1019, 0.5618], ["O", 0.436, 0.9366, 0.6729], ["O", 0.4871, 0.0579, 0.4691], ["Ta", 0.1373, 0.5891, 0.7561], ["O", 0.9388, 0.1926, 0.5086], ["Si", 0.1615, 0.1555, 0.6035], ["O", 0.6209, 0.1091, 0.6575], ["O", 0.0129, 0.6046, 0.8794], ["O", 0.7025, 0.9914, 0.9603], ["Si", 0.1659, 0.8756, 0.755], ["O", 0.6355, 0.336, 0.8488], ["O", 0.2635, 0.07, 0.6254], ["O", 0.5183, 0.5358, 0.4699], ["O", 0.9548, 0.2467, 0.9489], ["O", 0.0455, 0.7024, 0.9577], ["O", 0.6912, 0.6209, 0.5523], ["O", 0.3315, 0.9725, 0.8707], ["O", 0.0978, 0.0058, 0.7511], ["Si", 0.8049, 0.7066, 0.5661], ["O", 0.5552, 0.5939, 0.6154], ["O", 0.3888, 0.7257, 0.8456], ["O", 0.1729, 0.2415, 0.4669], ["O", 0.9218, 0.6554, 0.541], ["O", 0.1402, 0.1193, 0.9774], ["Ta", 0.6444, 0.5246, 0.7446], ["O", 0.4868, 0.7937, 0.9588], ["O", 0.7295, 0.1825, 0.9142], ["Si", 0.6314, 0.097, 0.9374], ["O", 0.8188, 0.9762, 0.7474], ["Ta", 0.4175, 0.0976, 0.6527], ["O", 0.3908, 0.4765, 0.654], ["Si", 0.3931, 0.8323, 0.7038], ["O", 0.6314, 0.364, 0.7689], ["O", 0.2519, 0.5885, 0.7118], ["Ta", 0.5574, 0.4577, 0.882], ["O", 0.8677, 0.0584, 0.6722], ["O", 0.6038, 0.3652, 0.63], ["O", 0.4335, 0.4144, 0.576], ["O", 0.2681, 0.7599, 0.914], ["O", 0.0232, 0.5013, 0.7956], ["Ta", 0.669, 0.2149, 0.6067], ["O", 0.8681, 0.8789, 0.4337], ["O", 0.8425, 0.3655, 0.8044], ["O", 0.0574, 0.1884, 0.6378], ["O", 0.8388, 0.4468, 0.9715], ["O", 0.4305, 0.7052, 0.6804], ["Ta", 0.1041, 0.1207, 0.5018], ["O", 0.6721, 0.0619, 0.5768], ["Si", 0.4958, 0.4604, 0.619], ["Si", 0.9196, 0.5436, 0.508], ["Si", 0.529, 0.95, 0.7706], ["O", 0.9575, 0.4162, 0.5288], ["O", 0.2634, 0.5837, 0.7934], ["Si", 0.3208, 0.3141, 0.932], ["O", 0.7767, 0.4982, 0.4957], ["O", 0.8838, 0.3765, 0.4334], ["Ta", 0.908, 0.5329, 0.8427], ["O", 0.4672, 0.8363, 0.7468], ["Si", 0.7055, 0.3041, 0.8072], ["O", 0.9174, 0.2717, 0.702], ["O", 0.89, 0.8696, 0.9853], ["Ta", 0.6502, 0.7062, 0.6452], ["O", 0.59, 0.0396, 0.7365], ["Ta", 0.8134, 0.3324, 0.9285], ["Si", 0.4025, 0.0752, 0.5099], ["O", 0.3306, 0.1808, 0.9123], ["O", 0.2412, 0.5453, 0.9589], ["O", 0.6513, 0.4081, 0.9276], ["Si", 0.3857, 0.5653, 0.6937], ["O", 0.4978, 0.6072, 0.9089], ["Ta", 0.7181, 0.0066, 0.6972], ["O", 0.6052, 0.7981, 0.8748], ["Si", 0.3021, 0.9946, 0.8219], ["Ta", 0.7074, 0.7394, 0.8312], ["Ta", 0.6071, 0.9073, 0.559], ["O", 0.9906, 0.5675, 0.4653], ["Ta", 0.9459, 0.3745, 0.7491], ["O", 0.6418, 0.6277, 0.9847], ["O", 0.2427, 0.5514, 0.8721], ["O", 0.3761, 0.3366, 0.9801], ["O", 0.2434, 0.2721, 0.5872], ["O", 0.5739, 0.8323, 0.6077], ["O", 0.0611, 0.4687, 0.7214], ["O", 0.7744, 0.8452, 0.5534], ["O", 0.7251, 0.2476, 0.4665], ["O", 0.7203, 0.1559, 0.806], ["O", 0.3266, 0.9763, 0.953], ["O", 0.5242, 0.0374, 0.9086], ["Si", 0.926, 0.1904, 0.6602], ["O", 0.4052, 0.218, 0.5259], ["O", 0.1747, 0.3296, 0.9379], ["O", 0.8132, 0.4809, 0.7358], ["O", 0.7147, 0.2914, 0.5548], ["O", 0.2254, 0.6894, 0.4662], ["O", 0.4108, 0.388, 0.9026], ["O", 0.5631, 0.7859, 0.5145], ["O", 0.8154, 0.8793, 0.8423], ["O", 0.2387, 0.8787, 0.7988], ["O", 0.7176, 0.5777, 0.8598], ["O", 0.2056, 0.1059, 0.8157], ["O", 0.4706, 0.1942, 0.6021], ["O", 0.6429, 0.6503, 0.7823], ["Si", 0.3828, 0.2766, 0.571], ["O", 0.2518, 0.8537, 0.7151], ["Ta", 0.8204, 0.3134, 0.5106], ["O", 0.8257, 0.24, 0.6272], ["O", 0.3627, 0.3772, 0.4399], ["O", 0.4767, 0.5148, 0.7284], ["O", 0.0815, 0.7517, 0.7555], ["O", 0.5582, 0.1843, 0.9696], ["Ta", 0.1616, 0.6341, 0.9179], ["Si", 0.3401, 0.5893, 0.8366], ["Si", 0.3761, 0.0444, 0.9127], ["O", 0.6403, 0.8964, 0.798], ["O", 0.8814, 0.3994, 0.8823], ["O", 0.7272, 0.7066, 0.4582], ["O", 0.8654, 0.6757, 0.8139], ["O", 0.2617, 0.0432, 0.5023], ["O", 0.8001, 0.6951, 0.6169], ["O", 0.964, 0.0634, 0.8139], ["Si", 0.082, 0.11, 0.7876], ["O", 0.3672, 0.8761, 0.436], ["O", 0.0502, 0.2436, 0.7711], ["O", 0.6688, 0.608, 0.6911], ["O", 0.4586, 0.9893, 0.5456], ["Ta", 0.4539, 0.7629, 0.901], ["O", 0.0379, 0.0085, 0.4658], ["Ta", 0.8054, 0.0062, 0.8036], ["Ta", 0.6299, 0.6368, 0.4975], ["O", 0.3775, 0.1945, 0.6919], ["O", 0.4595, 0.5049, 0.833], ["O", 0.4301, 0.0212, 0.7985]]}, "definitions": "The barrier for holes is the channel's valence edge less the insulator's, and that for electrons is the insulator's conduction edge less the channel's. By our own rule, the glass's valence edge passes over one filled level for every 20 anions, which in oxides usually puts it 0.2 to 0.7 eV under the highest, and with nitrogen can put it further. Its conduction edge passes over up to as many empty levels that are spread over fewer than ten atoms.", "run_times": ["r²SCAN and HSE06 on the channel's crystal in our DFT code (8 atoms): 120 s on 16 vCPUs (Intel Xeon).", "melt, quench and vibrations of the glass with PET-MAD, 6 runs (104 atoms): 1,718 to 2,191 s each on 4 vCPUs (AMD EPYC).", "r²SCAN relaxation of the glass in our DFT code, 6 runs (104 atoms): 182 to 539 s each on 16 vCPUs (AMD EPYC, Intel Xeon).", "levels of the glass in our DFT code, once with HSE06 and twice with dielectric-dependent PBE0, 6 runs (104 atoms): 229 to 577 s each on 16 vCPUs (AMD EPYC, Intel Xeon).", "melt and quench of the insulator on the channel with PET-MAD, 10 runs (221 atoms): 585 to 1,958 s each on 16 vCPUs (AMD EPYC, Intel Xeon).", "r²SCAN relaxation of the stack in our DFT code, 10 runs (221 atoms): 124 to 564 s each on 16 vCPUs (AMD EPYC, Intel Xeon)."]}